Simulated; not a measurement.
{"formula": "Sc2Co2Ge2C", "space_group": "C2/m", "property": "plasma frequency and Fermi velocity", "method": {"name": "r²SCAN", "program": "The DFT code and BoltzTraP2 26.3.1", "known_error": "In our tests on 28 metals, its plasma frequencies missed the measured ones by 13% in the median and were mostly too high, most of all in the magnets Fe and FeSn, at 1.7 and 2.6 times the measured."}, "notes": ["BoltzTraP2 interpolated the bands from 2350 irreducible k-points. The sums over the Fermi surface are at 300 K, without spin–orbit coupling. The plasma frequency is Drude's, unscreened. All electrons are taken to have one mean free path λ, which isn't calculated. Correlations that make electrons heavier are left out.", "These are the figures of the magnetic order that is given, and can change much with that order.", "The remaining notes are on the crystal's structure and ground state.", "r²SCAN puts the magnetic metals Cr, Fe and Co too low in energy beside many of their compounds, so one that has been made can seem unstable, most of all where that element is among its competing phases."], "caution": "The crystal's structure or ground state is in some doubt; see the notes after the results.", "structure": {"cell": {"a": 10.295, "b": 3.725, "c": 6.501, "beta": 126.97}, "sites": [["Sc", "4i", 0.4409, 0, 0.7145], ["Co", "4i", 0.1952, 0, 0.0834], ["Ge", "4i", 0.1546, 0, 0.6846], ["C", "2a", 0, 0, 0]], "relaxed_in": "r²SCAN", "starting_structure": "a calculated one from the Alexandria database"}, "values": {"plasma_frequency_eV": 2.92, "rms_fermi_velocity_1e5_m_per_s": 2.91, "resistivity_times_mean_free_path_1e-16_ohm_m2": 17.8, "lowest_plasma_frequency_eV": 1.97, "highest_plasma_frequency_eV": 3.42, "resistivity_times_mean_free_path_along_best_axis_1e-16_ohm_m2": 13.5, "resistivity_times_mean_free_path_along_worst_axis_1e-16_ohm_m2": 37.1}, "ground_state": {"method": "r²SCAN", "program": "dft", "energy_above_hull_meV_per_atom": 28, "magnetic_order": "antiferromagnetic"}, "notes_on_the_results": {"notes": ["The plasma frequency is 3.42 eV along b, 3.18 at 21° from the normal to the ab plane and 1.97 along [10−1], with a root mean square of 2.92. On their own k-mesh, these sums have 0.55 states per eV and atom at the Fermi level.", "The resistivity times λ is 13.5 × 10⁻¹⁶ Ω m² along b, 14.7 at 18° from the normal to the ab plane and 37.1 at 18° from a, with a harmonic mean of 17.8.", "The remaining notes are on the crystal's structure and ground state.", "DFT often gives a metal weak moments that the real one lacks, so this one's may not be real."]}, "run_times": {"this_property": ["r²SCAN single point with band energies, 11 runs (14 atoms, 576 k-points, spin-polarised): from 52 s to 94 s (both of those: bands at 320 k-points) on 16 vCPUs (AMD EPYC), summing to 13 min.", "BoltzTraP2, band interpolation and Boltzmann transport, 4 runs (14 atoms, 14 bands): from 5 s (111 irreducible k-points) to 33 s (2,350 irreducible k-points) on 4 vCPUs (AMD EPYC), summing to 52 s.", "Together these used 3.5 vCPU-hours."]}}